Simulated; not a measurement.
{"formula": "Cs8H5F3", "space_group": "R-3m", "property": "relaxed structure and formation energy", "method": {"name": "r²SCAN+rVV10", "program": "dft"}, "notes": ["A learned potential took the relaxation's first steps, and DFT finished it. No distortion of lower symmetry was looked for, except any that an order of spins or orbitals brings, so the crystal may be unstable against one.", "The hull is built from a list of measured and predicted phases of these elements, in the same method. Most of those were relaxed by a learned potential and then loosely by DFT, which in a few left the potential's cell as it was.", "The formation energy leaves out zero-point energy, which matters with so much hydrogen.", "A label such as Cs1 counts that element's sites, in the structure's order.", "The formation energy is relative to bcc Cs, H₂ molecules and F₂ molecules.", "Our list of phases has no other structure of this formula, so none was compared.", "The gap in r²SCAN+rVV10 is typically 20 to 30% too narrow, by our tests."], "values": {"formation_energy_eV_per_atom": -1.274, "energy_above_hull_meV_per_atom": 8, "cohesive_energy_eV_per_atom": 2.56, "band_gap_eV": 2.87, "gap_is_direct": true, "least_direct_gap_eV": 2.87, "density_g_per_cm3": 4.04, "volume_Å3_per_atom": 28.91, "magnetic_order": "none", "dimensions_of_bonding": 3, "is_polar": false, "nearest_neighbours_Å": {"Cs–F": 3.0, "Cs–H": 3.07}, "neighbours": {"Cs1": "3 F at 3.02 Å and 3 H at 3.12 Å [CsF₃H₃ octahedron]", "Cs2": "2 F at 3.00 Å (F–Cs–F 92°) and 4 H (2 at 3.07 and 2 at 3.14 Å) [CsF₂H₄ octahedron]", "H1": "6 Cs at 3.07 Å", "H2": "6 Cs at 3.07 Å", "H3": "6 Cs (2 at 3.12 and 4 at 3.14 Å)", "F": "6 Cs (4 at 3.00 and 2 at 3.02 Å)"}, "lowest_mixture_of_other_formulas": [{"formula": "CsH", "space_group": "Pm-3m", "share_of_atoms": 0.625, "formation_energy_eV_per_atom": -0.3, "structure_is_from": "the Materials Project"}, {"formula": "CsF", "space_group": "Fm-3m", "share_of_atoms": 0.375, "formation_energy_eV_per_atom": -2.919, "structure_is_from": "the Materials Project"}], "energy_above_that_mixture_meV_per_atom": 8}, "structure": {"cell": {"a": 8.669, "c": 21.319}, "sites": [["Cs", "6c", 0, 0, 0.2544], ["Cs", "18h", 0.163, 0.837, 0.5869], ["H", "3a", 0, 0, 0], ["H", "3b", 0, 0, 0.5], ["H", "9d", 0.5, 0, 0.5], ["F", "9e", 0.5, 0, 0]], "relaxed_in": "r²SCAN+rVV10", "before_relaxation": {"source": "a calculated one from the Alexandria database", "space_group": "R-3m", "cell": {"a": 8.876, "c": 21.818}, "sites": [["Cs", "6c", 0, 0, 0.2533], ["Cs", "18h", 0.1642, 0.8358, 0.5859], ["H", "3a", 0, 0, 0], ["H", "3b", 0, 0, 0.5], ["H", "9d", 0.5, 0, 0.5], ["F", "9e", 0.5, 0, 0]]}}, "notes_on_the_results": {"notes": ["The CsH in the mixture lies 7 meV per atom below a measured form, which is in space group Fm-3m (COD 9008622).", "The relaxed crystal is itself among the listed phases, one from Alexandria.", "No moments survive from a start with parallel spins.", "The band gap is direct, at Γ."], "on_the_method": {"known_error": "On compounds with a large volume per atom in our tests, it missed measured formation enthalpies by 0.06 eV per atom and volumes by 1.7% on average. Its competing phases and elements may have used any of our builds. Put on one zero, their energies agreed within 0.13 meV per atom in nine of ten, but about one magnetic run in fifty ended in another state."}}, "run_times": {"relaxation_and_ground_state": ["The learned potential PET-MAD, first guess at the structure, which DFT may not use (16 atoms): 13 s on 4 vCPUs (AMD EPYC).", "r²SCAN+rVV10 single point, 2 runs (16 atoms): 18 s (108 k-points) and 23 s (3×3×3 k-mesh, spin-polarised) on 4 vCPUs (Intel Xeon).", "r²SCAN+rVV10 relaxation (16 atoms, 3×3×3 k-mesh, 4 steps): 7 s on 16 vCPUs (Intel Xeon).", "r²SCAN+rVV10 single point with band energies (16 atoms, 3×3×3 k-mesh, bands at 35 k-points): 5 s on 16 vCPUs (AMD EPYC).", "r²SCAN+rVV10 single point with band energies (16 atoms, 3×3×3 k-mesh, bands at 3 k-points): 9 s on 4 vCPUs (Intel Xeon).", "Together these used 7.4 vCPU-minutes."]}}